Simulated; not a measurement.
{"formula": "Pb3ZrTi2O9", "space_group": "Pmm2", "property": "point defect", "of": {"defect": "F on O's site", "site": ["O", "1d", 0.5, 0.5, 0.1114]}, "method": {"name": "HSE06 supercell at one k-point, with the atoms held where r²SCAN left them after a search in PBEsol, and corrected for its size", "program": "VASP 6.6.1, with our DFT code for the band gap and the permittivities, and pydefect 0.10.1 for the correction"}, "notes": ["Only the nearest neighbours are listed, so longer bonds may be left out.", "In such a compound of Pb and Ti, HSE06's gap may be too wide as well as too narrow, and the levels' depths err with it.", "The remaining notes are on the crystal's structure and ground state.", "The gap in r²SCAN is typically 20 to 30% too narrow, by our tests."], "caution": "Some of these results are doubtful; see the notes after them.", "values": {"host_band_gap_eV": 3.39, "stable_charges": null, "transition_levels": [{"charges": "+1/0", "above_valence_band_eV": null, "below_conduction_band_eV": null}]}, "structure": {"cell": {"a": 3.965, "b": 11.792, "c": 4.367}, "sites": [["Pb", "1a", 0, 0, 0], ["Pb", "2g", 0, 0.3251, 0.0011], ["Zr", "1d", 0.5, 0.5, 0.5586], ["Ti", "2h", 0.5, 0.1622, 0.5511], ["O", "1b", 0, 0.5, 0.6613], ["O", "1c", 0.5, 0, 0.6529], ["O", "1d", 0.5, 0.5, 0.1114], ["O", "2g", 0, 0.1625, 0.6438], ["O", "2h", 0.5, 0.163, 0.1517], ["O", "2h", 0.5, 0.3231, 0.6486]], "relaxed_in": "r²SCAN", "starting_structure": "a calculated one from the Materials Project"}, "ground_state": {"method": "r²SCAN", "program": "our DFT code", "energy_above_hull_meV_per_atom": 23, "magnetic_order": "none"}, "notes_on_the_results": {"notes": ["Charges from +1 to −1 were calculated, in a supercell of 90 atoms whose images lie 9.6 Å apart. There, at one mean-value k-point, away from Γ, VASP relaxed eleven defect structures with PBEsol, and then, with r²SCAN, the best at each charge that the defect held. A relaxation stops, often at its first step in the second functional, once it is predicted to gain under 4 meV more in the first or 8 meV in the second, and that gain is counted. One that runs out of steps may have up to 50 meV left. The size correction (after Kumagai and Oba) uses a static permittivity of 18 to 131 by axis. Of three sites it is on the one that is lowest at a charge of +1, by 0.54 and 0.59 eV in PBEsol. Its other charges were started only there, and on another site its levels may differ. Of the six sites that O has, only three were calculated.", "VASP then ran HSE06 on two of the defect's structures and on the perfect cell, with the atoms held. Those are the states that were stable in r²SCAN or might become so, and the hybrid hasn't tested any other charge. The valence-band top is the perfect cell's highest level, moved by r²SCAN's step from its k-point to the true top, and the gap of 3.4 eV is HSE06's by our DFT code. These values leave out spin–orbit coupling, which narrows the ground state's gap by 0.02 eV.", "The study in r²SCAN has these doubts. An electron traps itself beside it by 0.29 eV, and in the perfect crystal by 0.26 eV, so the defect hardly binds it, and the energy and levels at a charge of 0 aren't counted. The hybrid ran only on its structures, so a level beside a charge of 0 isn't settled here either.", "As the Fermi level rises through the gap, the defect's charge seems to go from +1 to 0. (+1/0) isn't settled, and came out 3.00 eV above the valence-band top and 0.39 eV below the conduction-band bottom. No negative state was found to be stable in the gap (but no starting structure put a second electron into the first one's distortion).", "Counting from the valence-band top, the study from r²SCAN's energies, in the same gap, has (+1/0) at 3.10 eV. That study's energy at a charge of 0 isn't plain r²SCAN's, whose self-interaction tends to spread a carrier. The trapped electron's energy is taken from its orbital, as calculated in the same structure without that carrier. Not all of that study's levels are settled.", "At a charge of +1, it has 1 Zr at 2.12 Å, where O had 1 Zr at 1.95 Å. At a charge of 0, with one unpaired electron and 81% of the atoms' spin on one Ti, it has 1 Zr at 2.13 Å, where O had 1 Zr at 1.95 Å.", "At a charge of 0, HSE06 leaves a force of 0.9 eV/Å, net of any in the perfect cell, on an atom, so that state might gain up to some tenths of an eV by relaxing.", "At a charge of −1 the extra electrons spread widely from each of the search's usual starting structures that settled in PBEsol, whose conduction band lies too low. So three distorted starting structures were relaxed again at a k-point where that band lies 0.12 eV higher. None gave a settled structure with those electrons localised in the gap. A DX centre isn't ruled out.", "Another form of this crystal is 2 meV per atom lower, so this one may be unstable to a distortion that this supercell can't hold."], "on_the_method": {"known_error": "Twenty donors' levels were 0.13 eV from measured ones on average, but the eight deeper than 0.1 eV were 0.3 off and the worst 1.2."}}, "run_times": {"this_property": ["Our DFT code, r²SCAN single point (15 atoms, 50 k-points): 11 s on 4 vCPUs (AMD EPYC).", "Our DFT code, HSE06 single point with band energies (15 atoms, 50 k-points, bands at 5 k-points): 1.9 min on 16 vCPUs (AMD EPYC).", "Our DFT code, r²SCAN single point with band energies (15 atoms, 96 k-points, bands at 4 k-points): 15 s on 4 vCPUs (AMD EPYC).", "Our DFT code, r²SCAN DFPT Γ-point phonons, permittivity and Born charges with their ground state (15 atoms, 72 k-points, further k-points of its own for the field's response): 53 s on 16 vCPUs (AMD EPYC).", "Our DFT code, r²SCAN DFPT Γ-point phonons with their ground state (15 atoms, 288 k-points): 2.2 min on 16 vCPUs (AMD EPYC).", "pydefect, finite-size charge corrections, 15 runs: 3 to 7 s each on 4 vCPUs (AMD EPYC), summing to 57 s.", "Its runs, timed or not, include those on the perfect crystal, and the semilocal search for the defect's structures."]}}